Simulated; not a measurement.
{"formula": "Sc5Ta", "space_group": "Amm2", "property": "magnetic moments under pressure", "method": {"name": "r²SCAN, from cells of slightly less and more volume with the shape and atoms relaxed, at 0 K", "program": "dft", "known_error": "In our tests of r²SCAN on three strongly magnetic metals, the net moment's fall with pressure was within 12% of the measured one in two of them, but three times too small in YFe₂, and in 29 crystals whose d ln m/d ln V was 1 or more, another meta-GGA found no magnetic order in half, and typically differed by a factor of two in the rest."}, "notes": ["The values leave out spin–orbit coupling."], "caution": "The crystal's structure or ground state is in some doubt; see the notes after the results.", "values": {"log_moment_slope_with_log_volume": 0.18, "hydrostatic_bulk_modulus_GPa": 70.6}, "structure": {"cell": {"a": 5.128, "b": 3.165, "c": 17.05}, "sites": [["Sc", "2a", 0, 0, 0], ["Sc", "2a", 0, 0, 0.3283], ["Sc", "2a", 0, 0, 0.6571], ["Sc", "2b", 0.5, 0, 0.2145], ["Sc", "2b", 0.5, 0, 0.8986], ["Ta", "2b", 0.5, 0, 0.5554]], "relaxed_in": "r²SCAN", "starting_structure": "a calculated one from the Alexandria database"}, "ground_state": {"method": "r²SCAN", "program": "dft", "energy_above_hull_meV_per_atom": 108, "magnetic_order": "ferromagnetic", "kind_of_order_is_decided_in_this_method": false}, "notes_on_the_results": {"notes": ["With 2% less and more volume (steps of 0.02 in ln V), and the shape and atoms relaxed, in the same magnetic order, the pressure changes by +1.46 and −1.36 GPa, which is a bulk modulus of 70.6 GPa. Each 1% of volume changes a by 0.35%, b by 0.31% and c by 0.34%.", "The integral of the spin density's size, which is 0.28 μB per atom, changes by −0.44% when squeezed and by +0.28% when stretched, so d ln m/d ln V is 0.18. The net moment changes by +0.019 and −0.023 μB per formula unit.", "The remaining notes are on the crystal's structure and ground state.", "The magnetic order is undecided, since the lowest states are too close to rank with confidence. DFT often gives a metal weak moments that the real one lacks, so this one's may not be real."]}, "run_times": {"this_property": ["r²SCAN relaxation in a fixed cell, 8 runs (6 atoms, 864 k-points, spin-polarised): from 51 s to 2.8 min (both of those: 3 steps) on 16 vCPUs, summing to 12 min."]}}